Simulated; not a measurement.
{"formula": "Nb3B2As", "space_group": "P6_3/mmc", "property": "relaxed structure and formation energy", "method": {"name": "r²SCAN", "program": "dft", "known_error": "On alloys and other crystals with few anions or none in our tests, it missed measured formation enthalpies by 0.05 eV per atom and volumes by 1.5% on average. Its competing phases and elements may have used any of our builds. Put on one zero, their energies agreed within 0.13 meV per atom in nine of ten, but about one magnetic run in fifty ended in another state."}, "notes": ["A learned potential took the relaxation's first steps, and DFT finished it. No distortion of lower symmetry was looked for, except any that an order of spins or orbitals brings, so the crystal may be unstable against one.", "The hull is built from a list of measured and predicted phases of these elements, in the same method. Most of those were relaxed by a learned potential and then loosely by DFT, which in a few left the potential's cell as it was.", "In our tests the cohesive energies of 22 transition metals missed by 0.4 eV per atom on average, and a compound carries its elements' errors in proportion.", "The states at the Fermi level are averaged over about 0.1 eV.", "A label such as Nb1 counts that element's sites, in the structure's order.", "Our list of phases has no other structure of this formula, so none was compared."], "structure": {"cell": {"a": 3.35, "c": 17.283}, "sites": [["Nb", "2a", 0, 0, 0], ["Nb", "4f", "1/3", "2/3", 0.1448], ["B", "4f", "1/3", "2/3", 0.576], ["As", "2b", 0, 0, 0.25]], "relaxed_in": "r²SCAN", "before_relaxation": {"source": "a calculated one from the Open Quantum Materials Database", "space_group": "P6_3/mmc", "cell": {"a": 3.349, "c": 17.439}, "sites": [["Nb", "2a", 0, 0, 0], ["Nb", "4f", "1/3", "2/3", 0.1446], ["B", "4f", "1/3", "2/3", 0.5754], ["As", "2b", 0, 0, 0.25]]}}, "values": {"formation_energy_eV_per_atom": -0.745, "energy_above_hull_meV_per_atom": 87, "cohesive_energy_eV_per_atom": 6.5, "band_gap_eV": 0.0, "states_at_fermi_level_per_eV_per_atom": 0.22, "unenhanced_sommerfeld_coefficient_mJ_per_K2_per_mol_of_atoms": 0.52, "density_g_per_cm3": 7.42, "volume_Å3_per_atom": 14.0, "magnetic_order": "none", "dimensions_of_bonding": 3, "is_polar": false, "nearest_neighbours_Å": {"Nb–B": 2.27, "Nb–As": 2.65}, "neighbours": {"Nb1": "6 B at 2.34 Å and 12 Nb (6 at 3.16 and 6 at 3.35 Å) [NbB₆ octahedron]", "Nb2": "3 B at 2.27 Å, 3 As at 2.65 Å and 9 Nb (3 at 3.16 and 6 at 3.35 Å) [NbB₃As₃ octahedron, angles 78 to 95°]", "B": "6 Nb (3 at 2.27 and 3 at 2.34 Å)", "As": "6 Nb at 2.65 Å"}, "lowest_mixture_of_other_formulas": [{"formula": "NbB", "space_group": "Cmcm", "share_of_atoms": 0.667, "formation_energy_eV_per_atom": -0.851, "structure_is_from": "the Materials Project"}, {"formula": "NbAs", "space_group": "I4_1md", "share_of_atoms": 0.333, "formation_energy_eV_per_atom": -0.792, "structure_is_from": "the Materials Project"}], "energy_above_that_mixture_meV_per_atom": 87}, "notes_on_the_results": {"notes": ["Through its 3 As, Nb2 shares a face with 1 Nb, and corners with 12 Nb (Nb–As–Nb 78 to 137°). That count leaves out B.", "The formation energy is relative to bcc Nb, α-rhombohedral B and black As (not its usual form).", "No lower state came from starting with parallel spins.", "Its electrons could fill whole bands, but these overlap the next by at least 0.72 eV."]}, "run_times": {"relaxation_and_ground_state": ["The learned potential PET-MAD, first guess at the structure, which DFT may not use (12 atoms): 12 s on 4 vCPUs (AMD EPYC).", "r²SCAN single point, 5 runs (12 atoms): from 8 s (242 k-points, light settings) to 16 s (242 k-points, spin-polarised, light settings) on 4 vCPUs (Intel Xeon), summing to 60 s.", "r²SCAN relaxation (12 atoms, 363 k-points, 5 steps): 6 s on 16 vCPUs (AMD EPYC).", "r²SCAN single point with band energies (12 atoms, 432 k-points, bands at 138 k-points): 9 s on 16 vCPUs (AMD EPYC).", "Together these used 8.8 vCPU-minutes."]}}